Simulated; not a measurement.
{"formula": "C3H5N5O6", "space_group": "P-1", "property": "relaxed structure and formation energy", "method": {"name": "r²SCAN+rVV10", "program": "dft", "known_error": "On molecular and organic crystals with hydrogen in our tests, none with a Hubbard U, it put 14 formation energies 0.1 eV per atom below their measured enthalpies, and made volumes 5% too small, on average. Its competing phases and elements may have used any of our builds. Put on one zero, their energies agreed within 0.13 meV per atom in nine of ten, but about one magnetic run in fifty ended in another state."}, "notes": ["The hull is built from a list of measured and predicted phases of these elements, in the same method. Most of those were relaxed by a learned potential and then loosely by DFT, which in a few left the potential's cell as it was.", "The formation energy leaves out zero-point energy, which matters with so much hydrogen, and in our tests those of compounds rich in N–H bonds lay 0.06 to 0.19 eV per atom below their measured enthalpies.", "The cohesive energy is relative to free atoms, and not to free molecules.", "An organic compound can lie far above the hull and still keep, since its bonds change only over high barriers.", "The groups are judged by their atoms' distances, and leave out bonds to metals.", "A label such as C1 counts that element's sites, in the structure's order.", "The formation energy is relative to graphite, H₂ molecules, O₂ molecules and N₂ molecules.", "Our list of phases has no other structure of this formula, so none was compared.", "In a crystal of molecules, the gap in r²SCAN+rVV10 was typically 35 to 45% narrower than by G₀W₀ in our tests."], "structure": {"cell": {"a": 6.521, "b": 7.966, "c": 8.424, "alpha": 63.09, "beta": 84.7, "gamma": 66.86}, "sites": [["C", "2i", 0.0467, 0.0063, 0.2577], ["C", "2i", 0.1547, 0.1055, 0.1044], ["C", "2i", 0.3214, 0.2853, 0.9338], ["H", "2i", 0.196, 0.4172, 0.1709], ["H", "2i", 0.2145, 0.2826, 0.4798], ["H", "2i", 0.3583, 0.4305, 0.4505], ["H", "2i", 0.4054, 0.3879, 0.8664], ["H", "2i", 0.4607, 0.2448, 0.3857], ["O", "2i", 0.08, 0.6997, 0.501], ["O", "2i", 0.1946, 0.5013, 0.2306], ["O", "2i", 0.2606, 0.7037, 0.846], ["O", "2i", 0.2789, 0.9606, 0.604], ["O", "2i", 0.309, 0.1714, 0.8623], ["O", "2i", 0.3641, 0.724, 0.3514], ["N", "2i", 0.1631, 0.8035, 0.3751], ["N", "2i", 0.1722, 0.8839, 0.7287], ["N", "2i", 0.1972, 0.0515, 0.9762], ["N", "2i", 0.2291, 0.2537, 0.0823], ["N", "2i", 0.3146, 0.3533, 0.3985]], "relaxed_in": "r²SCAN+rVV10", "before_relaxation": {"source": "a measured one from the Crystallography Open Database", "space_group": "P-1", "cell": {"a": 6.736, "b": 8.125, "c": 8.475, "alpha": 62.4, "beta": 83.17, "gamma": 65.91}, "sites": [["C", "2i", 0.0459, 0.0076, 0.256], ["C", "2i", 0.1541, 0.1079, 0.1036], ["C", "2i", 0.3206, 0.2837, 0.938], ["H", "2i", 0.2038, 0.4301, 0.1794], ["H", "2i", 0.236, 0.2851, 0.4727], ["H", "2i", 0.347, 0.418, 0.456], ["H", "2i", 0.3911, 0.3749, 0.8893], ["H", "2i", 0.4372, 0.2585, 0.3975], ["O", "2i", 0.0761, 0.7022, 0.4959], ["O", "2i", 0.2068, 0.4901, 0.2399], ["O", "2i", 0.2556, 0.7057, 0.8458], ["O", "2i", 0.2747, 0.9613, 0.6052], ["O", "2i", 0.3037, 0.1826, 0.8584], ["O", "2i", 0.3578, 0.729, 0.3511], ["N", "2i", 0.1588, 0.8067, 0.373], ["N", "2i", 0.1693, 0.885, 0.7295], ["N", "2i", 0.1908, 0.0639, 0.9707], ["N", "2i", 0.2323, 0.247, 0.0883], ["N", "2i", 0.3172, 0.3459, 0.4084]]}}, "values": {"formation_energy_eV_per_atom": -0.208, "energy_above_hull_meV_per_atom": 639, "cohesive_energy_eV_per_atom": 4.2, "band_gap_eV": 2.81, "gap_is_direct": false, "least_direct_gap_eV": 2.84, "density_g_per_cm3": 1.93, "volume_Å3_per_atom": 9.39, "magnetic_order": "none", "covalent_groups_of_non_metals_per_formula_unit": {"C3HN4O5": 1, "H4NO": 1}, "dimensions_of_bonding": 0, "is_polar": false, "nearest_neighbours_Å": {"H–O": 1.0, "H–N": 1.03, "C–H": 1.08, "O–N": 1.24, "C–N": 1.3, "C–O": 1.33}, "neighbours": {"C1 and C2": "2 N at 1.30 to 1.38 Å and 1 C at 1.46 Å", "C3": "1 H at 1.08 Å, 1 N at 1.30 Å and 1 O at 1.33 Å (N–C–O 113°)", "H1": "1 O at 1.00 Å, facing 1 N at 1.71 Å (O–H···N 173°)", "H2 and H5": "1 N at 1.03 to 1.04 Å, facing 1 O at 1.81 to 1.87 Å (N–H···O 143 to 172°)", "H3": "1 N at 1.03 Å, facing 1 O at 2.11 Å (N–H···O 136°)", "H4": "1 C at 1.08 Å", "O1, O3, O4 and O6": "1 N at 1.24 to 1.26 Å", "O2": "1 H at 1.00 Å and 1 N at 1.40 Å", "O5": "1 C at 1.33 Å and 1 N at 1.40 Å (C–O–N 107°)", "N1 and N2": "2 O at 1.24 to 1.26 Å and 1 C at 1.38 Å", "N3": "1 C at 1.30 Å and 1 O at 1.40 Å (C–N–O 104°)", "N4": "2 C at 1.30 and 1.38 Å (103° apart)", "N5": "3 H (2 at 1.03 and 1 at 1.04 Å) and 1 O at 1.40 Å"}, "lowest_mixture_of_other_formulas": [{"formula": "NH4HCO3", "space_group": "Pccn", "share_of_atoms": 0.439, "formation_energy_eV_per_atom": -0.965, "structure_is_from": "the Materials Project"}, {"formula": "CO2", "space_group": "Pa-3", "share_of_atoms": 0.21, "formation_energy_eV_per_atom": -1.384, "structure_is_from": "the Materials Project"}, {"formula": "N2", "space_group": "P4_2/mnm", "share_of_atoms": 0.175, "formation_energy_eV_per_atom": -0.047, "structure_is_from": "the Materials Project"}, {"formula": "C3H3O3N3", "space_group": "C2/c", "share_of_atoms": 0.175, "formation_energy_eV_per_atom": -0.711, "structure_is_from": "the Materials Project"}], "energy_above_that_mixture_meV_per_atom": 639}, "measured": ["Measured at 173 K: a = 6.736 Å, b = 8.125 Å, c = 8.475 Å, α = 62.40°, β = 83.17° and γ = 65.91° (Yan et al., Dalton Trans., 2017; COD 7044306). The relaxed volume is 4.5% smaller. In the measured cell, the relaxed fractional coordinates put every atom but H within 0.10 Å of its measured place, and every H within 0.21 Å. A measured place of H is often rough, above all where it was found with X-rays, which hardly see H and put it too near the atom that it is bonded to.", "Measured: volume 9.84 Å³/atom (173 K, diffraction)."], "notes_on_the_results": {"notes": ["DFT reaches this structure both by itself and after a learned potential has taken the relaxation's first steps. No distortion of lower symmetry was looked for, except any that an order of spins or orbitals brings, so the crystal may be unstable against one.", "The strongest bonds, judged by their lengths, form separate C₃HO₅N₄ and NH₃OH groups, and the shortest contact between those is H–N at 1.71 Å. Between atoms other than H it is O–N at 2.71 Å.", "The relaxed crystal is itself among the listed phases, and the Materials Project or the COD lists a sample in its space group.", "No moments survive from a start with parallel spins.", "The band gap is indirect, from the zone-boundary point k = (0, 0.5, 0) to the zone-boundary point k = (0.5, 0, −0.5). The least direct gap lies at a point near k = (0.05, −0.45, 0.07). Here k is in the reciprocal axes of the conventional cell."]}, "run_times": {"relaxation_and_ground_state": ["The learned potential PET-MAD, first guess at the structure, which DFT may not use (38 atoms): 22 s on 4 vCPUs (Intel Xeon).", "r²SCAN+rVV10 single point, 2 runs (38 atoms, 36 k-points, spin-polarised): 19 to 22 s each on 16 vCPUs (Intel Xeon).", "r²SCAN+rVV10 relaxation, 3 runs (38 atoms): from 31 s (120 k-points, 2 steps) to 44 s (3×3×3 k-mesh, 15 steps) on 16 vCPUs (Intel Xeon), summing to 1.9 min.", "r²SCAN+rVV10 single point with band energies, 3 runs (38 atoms, 36 k-points): from 13 s (bands at 46 k-points) to 33 s (bands at 145 k-points) on 16 vCPUs (Intel Xeon), summing to 61 s.", "Together these used 60 vCPU-minutes."]}}